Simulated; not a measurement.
{"formula": "Sr6TeSe5", "space_group": "C2/m", "property": "lattice thermal conductivity", "of": {"temperature_K": 300}, "method": {"name": "the phonons' Boltzmann equation with three-phonon, four-phonon and isotope scattering, and wave-like tunnelling between branches, on forces from r²SCAN+rVV10", "program": "The DFT code, phono3py 4.13 and FourPhonon 1.3, with our own scripts for the force constants", "known_error": "In our test of r²SCAN near 300 K on 44 crystals that are bonded in three dimensions, it lay typically 13% above single crystals' measured values and 50% above polycrystals', and one in ten was off by a factor of 2."}, "notes": ["Te and Se are ordered here on sites with like surroundings, over which a real sample may mix them at random. The conductivity is the ordered model's. Scattering by disorder is left out, so the disordered alloy's may be several times lower, above all where it mixes unlike masses.", "The conductivity is a mean over directions, for the perfect lattice as it is at 0 K, whether or not that survives to this temperature.", "The force constants were fitted to the forces in 118 randomly displaced supercells, with Born charges found by perturbation theory with r²SCAN.", "The strongest bonds set the cubic forces' share, which says little of a loosely held atom.", "The carriers' medians are weighted by the heat that each mode carries, and that of the free path needn't be the product of the other two. These medians follow whichever modes still carry the heat, so more scattering can raise them.", "Branches are counted from the lowest at each wavevector.", "The phonons' mesh has 810 wavevectors, and a listed mode's share of the heat is that of all its equivalent wavevectors together. The modes nearest Γ also stand for the longer waves that the mesh misses, so their shares, and those of the lowest frequencies, depend on the mesh.", "Tunnelling between branches is in the conductivity, and is left out of the shares of the heat and of the medians.", "This cell is nearly made up of copies of a smaller one, whose branches it folds together, so tunnelling's share isn't settled. In our test, on structures that a learned potential relaxed and with its forces, practically pure MgO, Si and AlN in cells of 16 to 64 atoms got 11 to 25% less conductivity than in their own cells, and up to 22% of it counted as tunnelling, against under 1%.", "An element's sites are numbered in the order in which the structure lists them.", "Wavevectors q are in the reciprocal axes of the conventional cell. After ≡ comes the shortest equivalent one.", "The values leave out spin–orbit coupling.", "The remaining notes are on the crystal's structure and ground state.", "The gap in r²SCAN+rVV10 is typically 20 to 30% too narrow, by our tests.", "With spin–orbit coupling a gap in r²SCAN+rVV10 is usually too narrow, so it needn't be nearer the real one than the gap without."], "values": {"conductivity_W_per_m_K": 7.3, "conductivity_by_axis_W_per_m_K": {"a": 7.6, "b": 6.8, "c": 7.7}, "principal_conductivities_W_per_m_K": [6.8, 7.3, 7.8], "isotopically_pure_conductivity_W_per_m_K": 7.5, "conductivity_in_100_nm_grains_W_per_m_K": 4.8, "conductivity_by_axis_within_one_100_nm_grain_W_per_m_K": {"a": 5.0, "b": 4.3, "c": 5.1}, "frequency_below_which_heat_is_carried_in_100_nm_grains_cm-1": {"50%": 70, "90%": 116}, "percent_of_heat_by_the_lowest_three_branches_in_100_nm_grains": 45, "lattice_thermal_diffusivity_mm2_per_s": 5.7, "isochoric_heat_capacity_MJ_per_m3_K": 1.28, "heat_carriers": {"median_free_path_nm": 35, "median_speed_km_per_s": 2.0, "median_lifetime_ps": 16, "percent_of_heat_capacity_that_carries_half_the_heat": 3.8}, "frequency_below_which_heat_is_carried_cm-1": {"50%": 57, "90%": 108}, "percent_of_heat_by_frequency_cm-1": {"0 to 20": 11, "20 to 40": 21, "40 to 60": 21, "60 to 80": 19, "80 to 100": 13, "100 to 120": 9, "120 to 140": 3, "over 140": 3}, "percent_of_heat_by_branch": {"1": 29, "2": 15, "3": 15, "4": 3, "5": 4, "6": 3, "7 to 36": 30}, "modes_that_carry_the_most_heat": [{"branch": 1, "at": "q = (0, 1/5, 0)", "equivalent_wavevectors": 2, "frequency_cm-1": 11, "speed_km_per_s": 2.1, "lifetime_ps": 640, "percent_of_heat": 2.2}, {"branch": 2, "at": "q = (1/9, 0, −1/9)", "equivalent_wavevectors": 2, "frequency_cm-1": 13, "speed_km_per_s": 2.1, "lifetime_ps": 540, "percent_of_heat": 1.8}, {"branch": 1, "at": "q = (1/9, 0, −1/9)", "equivalent_wavevectors": 2, "frequency_cm-1": 12, "speed_km_per_s": 2.1, "lifetime_ps": 520, "percent_of_heat": 1.7}, {"branch": 3, "at": "q = (0, 0, 1/9)", "equivalent_wavevectors": 2, "frequency_cm-1": 20, "speed_km_per_s": 4.0, "lifetime_ps": 130, "percent_of_heat": 1.5}, {"branch": 1, "at": "q = (0, 1/5, 1/9)", "equivalent_wavevectors": 4, "frequency_cm-1": 15, "speed_km_per_s": 2.2, "lifetime_ps": 240, "percent_of_heat": 1.4}, {"branch": 1, "at": "q = (1/9, 1/5, 0)", "equivalent_wavevectors": 4, "frequency_cm-1": 15, "speed_km_per_s": 2.2, "lifetime_ps": 230, "percent_of_heat": 1.4}, {"branch": 3, "at": "q = (1/9, 0, 0)", "equivalent_wavevectors": 2, "frequency_cm-1": 20, "speed_km_per_s": 4.0, "lifetime_ps": 120, "percent_of_heat": 1.4}, {"branch": 1, "at": "q = (1/9, 1/5, 1/9)", "equivalent_wavevectors": 4, "frequency_cm-1": 20, "speed_km_per_s": 2.0, "lifetime_ps": 240, "percent_of_heat": 1.0}], "heat_capacity_weighted_anharmonic_linewidth_percent_of_frequency": 0.76, "cubic_forces_at_classical_thermal_displacements_percent_of_harmonic": 19, "four_phonon_percent_of_heat_carrying_phonons_scattering": 13, "tunnelling_percent_of_conductivity": null}, "structure": {"cell": {"a": 7.737, "b": 13.398, "c": 7.733, "beta": 109.5}, "sites": [["Sr", "4i", 0.2582, 0, 0.7443], ["Sr", "8j", 0.2432, 0.3281, 0.7456], ["Te", "2a", 0, 0, 0], ["Se", "2d", 0, 0.5, 0.5], ["Se", "4g", 0, 0.3333, 0], ["Se", "4h", 0, 0.1649, 0.5]], "relaxed_in": "r²SCAN+rVV10", "starting_structure": "a calculated one from the Alexandria database"}, "ground_state": {"method": "r²SCAN+rVV10", "program": "dft", "energy_above_hull_meV_per_atom": 13, "magnetic_order": "none"}, "notes_on_the_results": {"notes": ["The direction of the lowest principal value lies along b.", "The conductivity would be 22% higher without four-phonon scattering, and 2% lower in the relaxation-time approximation.", "Our own correction for the longest sound waves, which phono3py's mesh samples poorly, gives 7% of the conductivity.", "The grains' walls are taken to scatter every phonon. The conductivity in grains includes 0.33 W/(m K) of tunnelling, which was calculated again with the walls' scattering added to the modes' widths. The values by axis within one grain include tunnelling.", "Tunnelling isn't calculated again for the mean values without four-phonon scattering and with one isotope of each element, but is held at 0.32 W/(m K).", "By the fitted force constants, the lowest optical mode at Γ is 80 cm⁻¹, with 48% of its kinetic energy on Sr (29% on Sr2 and 18% on Sr1) and 43% on Te; and the lowest mode of the waves that double the cell, at the zone-boundary point q = (1, 0, 0) ≡ (0, 1, 0), is 50 cm⁻¹, with 45% of its kinetic energy on Sr (33% on Sr1 and 11% on Sr2), 30% on Te and 25% on Se (13% on Se1). A mode can be low because its atoms are heavy, so these shares needn't show which atom is held most loosely.", "A separate calculation of its harmonic spectrum, by frozen waves, found no imaginary mode at its own wavevectors."]}, "run_times": {"this_property": ["Drawing of randomly displaced supercells: 2 s on 4 vCPUs (AMD EPYC).", "r²SCAN+rVV10 single point, 122 runs: from 8 s (36 atoms, 6 k-points) to 39 s (60 atoms, 12 k-points) on 16 vCPUs (AMD EPYC), summing to 36 min.", "r²SCAN DFPT permittivity and Born charges with their ground state (12 atoms, 36 k-points, further k-points of its own for the field's response): 36 s on 16 vCPUs (AMD EPYC).", "phono3py and FourPhonon, phonon Boltzmann transport with three-phonon scattering and randomly sampled four-phonon processes, after a fit of force constants to given forces (12 atoms, 810 three-phonon q-points): 6.2 min on 16 vCPUs (Intel Xeon).", "Together these used 11 vCPU-hours."]}}